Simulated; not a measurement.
{"material": "amorphous Si₅₁B₂₉Ba₂₀ oxynitride with 21% N", "nominal_atomic_percent": {"B": 11.61, "Ba": 8.01, "N": 12.59, "O": 47.37, "Si": 20.42}, "how_its_cells_were_made": "The learned potential PET-MAD-S 1.6 cooled 6 melts of about 100 atoms (starting temperature 4000 to 4500 K) at 110 to 120 K/ps, with its pressure corrected to DFT's, to 45% of their starting temperature, and then to 300 K in a few ps. VASP, in r²SCAN+rVV10 without spin, then relaxed each glass's atoms and volume at 0 K. Springs kept the hot anions from pairing. So fast a quench leaves more disorder than a real glass has, and the composition may really crystallise or unmix.", "caution": "Some of these results are doubtful; see the notes after them.", "cell": "Number 3 of 6. One cell's values scatter about the glass's.", "atoms_in_the_cell": {"B": 11, "Ba": 8, "N": 13, "O": 47, "Si": 21}, "structure": {"method": "A learned potential's quench, last relaxed in r²SCAN+rVV10 by our DFT code.", "cubic_cell_side_angstrom": 11.258, "positions_angstrom": {"B": [[2.97, 6.84, 1.84], [7.61, 0.35, 8.52], [10.91, 5.52, 3.88], [7.27, 5.63, 4.5], [8.2, 8.85, 10.96], [9.75, 10.34, 2.8], [6.32, 10.59, 0.54], [6.39, 3.37, 3.77], [11.24, 8.33, 5.13], [8.77, 10.49, 9.47], [7.93, 6.34, 0.18]], "Ba": [[4.54, 6.25, 7.09], [7.49, 0.43, 5.26], [11.15, 8.18, 1.01], [3.18, 0.45, 2.09], [6.08, 8.09, 2.27], [3.53, 4.27, 4.17], [5.23, 9.76, 8.96], [4.75, 4.7, 0.08]], "N": [[6.51, 4.68, 3.71], [9.02, 2.39, 0.61], [1.95, 3.9, 6.5], [6.44, 0.88, 8.02], [10.49, 4.47, 6.96], [1.19, 8.66, 4.85], [0.02, 2.05, 7.84], [10.29, 3.76, 9.72], [6.96, 9.44, 11.2], [7.77, 6.85, 4.07], [8.5, 0.64, 9.66], [9.26, 9.04, 2.83], [1.85, 2.73, 9.32]], "O": [[3.1, 0.34, 9.93], [0.45, 5.75, 4.96], [8.12, 10.3, 8.21], [2.06, 7.33, 2.75], [1.15, 7.26, 9.82], [4.44, 2.51, 9.15], [0.01, 1.93, 2.19], [11.07, 4.2, 0.93], [11.21, 1.42, 10.83], [6.14, 3.6, 7.63], [3.78, 8.83, 4.03], [2.09, 10.2, 7.03], [2.63, 7.21, 0.53], [9.91, 11.08, 1.56], [5.08, 10.45, 1.06], [8.63, 7.56, 0.07], [3.87, 6.71, 9.49], [3.49, 2.34, 0.35], [1.19, 6.33, 7.38], [4.05, 6.13, 2.13], [6.06, 2.15, 3.86], [2.86, 9.11, 9.89], [6.91, 0.64, 0.61], [9.97, 8.1, 5.3], [10.16, 11.06, 3.97], [6.13, 9.87, 4.44], [8.22, 4.9, 8.37], [10.76, 4.22, 3.46], [3.97, 11.05, 5.36], [1.5, 10.35, 0.52], [10.21, 6.44, 8.83], [1.44, 0.49, 4.9], [10.43, 1.91, 5.35], [10.32, 6.58, 3.22], [2.74, 1.45, 7.0], [1.95, 3.66, 2.5], [0.01, 8.62, 7.78], [0.74, 10.62, 9.17], [8.52, 2.81, 6.78], [7.32, 5.22, 5.92], [6.85, 2.67, 10.1], [8.75, 5.21, 0.17], [9.26, 9.49, 10.24], [6.63, 6.28, 0.32], [4.82, 8.78, 6.57], [10.86, 10.84, 6.55], [3.11, 6.56, 5.12]], "Si": [[9.84, 4.9, 8.51], [0.77, 5.07, 6.42], [2.58, 0.15, 6.06], [7.58, 4.16, 7.08], [10.2, 2.78, 6.72], [9.17, 7.68, 3.84], [10.35, 1.3, 0.99], [2.72, 7.52, 10.21], [0.59, 10.11, 7.64], [0.32, 7.18, 8.43], [1.96, 10.46, 10.27], [0.41, 3.52, 2.3], [9.7, 3.94, 0.08], [7.81, 1.59, 10.93], [3.19, 1.99, 10.1], [4.75, 9.55, 5.16], [2.51, 7.79, 4.29], [0.15, 2.43, 9.53], [1.73, 2.62, 7.56], [11.08, 0.42, 5.15], [5.98, 2.35, 8.71]]}}, "density": {"method": "The volume that VASP's r²SCAN+rVV10 gave after the learned potential's quench.", "known_error": "It was 4% from the measured density (root mean square) in 45 oxide glasses and dense films.", "g_per_cm3": 3.19}, "thermal_conductivity": {"method": "Calculated by the harmonic theory of Allen and Feldman, in r²SCAN+rVV10 without spin, by our plane-wave PAW DFT code. That relaxed the cell's atoms again at its volume, to 0.003 eV/Å, and found its force constants by perturbation theory, at 500 eV and Γ. They were interpolated to 4×4×4 wavevectors, with the long-ranged forces of the Born charges. A mode's diffusivity sums its couplings to the others by the heat flux, and we gave that sum's delta function a Gaussian's standard deviation of 1.5 meV, which is four spacings of the lower half of the modes. The modes have Bose–Einstein statistics, and the structure is frozen at every temperature. Anharmonicity, the long free paths of sound waves, any electrons' heat and a film's interfaces are left out.", "known_error": "It usually reads low, and it failed its check on films. For about 55 bulk oxide glasses at room temperature, it gave a median 0.8 of the measured value, and 0.65 to 1.1 for eight in ten. About a quarter of those were measured as diffusivities, which we multiplied by our own heat capacities. For 19 oxide and nitride films the median was 0.8 too, but that range was 0.5 to 1.6, and it predicted the changes between one laboratory's films no better than assuming none. In–Zn and In–Ga–Zn oxides read 0.45 to 0.75, and no oxide of Hf or Zr could be checked. Other temperatures are nearly unchecked, and the cold values can be much lower still, as Si₃N₄'s was at 100 K.", "cautions": ["Some of these results are doubtful; see the notes after them."], "at_300_k_w_per_m_k": 0.585, "along_x_y_and_z_at_300_k_w_per_m_k": [0.446, 0.751, 0.557], "by_temperature_w_per_m_k": {"100 K": 0.31, "150 K": 0.413, "200 K": 0.487, "250 K": 0.542, "300 K": 0.585, "400 K": 0.645, "500 K": 0.685, "600 K": 0.711}, "notes_on_the_results": {"cautions": ["In this cell, some interpolated modes away from Γ are imaginary, and are left out."]}}, "dielectric_response": {"method": "Perturbation theory in r²SCAN+rVV10 by our DFT code, on a shifted 2×2×2 mesh, with the ions' part from the harmonic modes at Γ. One soft mode can dominate that part in a cell.", "known_error": "These weren't themselves checked against measurements. In 356 oxide cells both constants were a median 2% above those of a method in VASP, whose static constant erred by about 25% against measured oxides. That one was 1.6 to 1.8 times too high for five of nine films with much La or Zr, and only 0.4 to 0.6 of the four highest measured constants, those of Nb₂O₅, SrTa₂O₆, LaLuO₃ and a bismuth borate.", "electronic_dielectric_constant": 2.74, "static_dielectric_constant": 8.54, "mean_born_charges_e": {"B": 2.0, "Ba": 2.64, "N": -2.02, "O": -1.77, "Si": 3.16}}, "notes_on_the_results": {"caution": ["In this cell, as last relaxed in r²SCAN+rVV10 by our DFT code, boron has only two neighbours within 2 Å at 2 of 11 sites. The learned potential's fast quench often leaves such atoms, which a real glass needn't have. In r²SCAN+rVV10, cells with them typically have a harmonic mode at 1,800 to 2,100 cm⁻¹, which cells without them lack."]}, "run_times": ["r²SCAN+rVV10 relaxation, perturbation theory with a field and Allen–Feldman sums in our DFT code (100 atoms): 503 s on 16 vCPUs (AMD EPYC)."]}